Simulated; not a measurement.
{"formula": "GdTbCl6", "space_group": "C2", "property": "refractive index and optical absorption", "method": {"name": "r²SCAN+rVV10 by independent particles, moved to HSE06's gap, without excitons, local fields, phonons or spin–orbit coupling", "program": "our DFT code", "known_error": "We have no test on magnets or with 4f electrons held in the core, and in our tests on 54 other crystals with direct gaps over 1.2 eV, it missed the refractive index measured below the gap by 3% on average."}, "notes": ["Spin–orbit coupling, which is left out, may lower the onsets.", "The onsets rest on HSE06's gap, which is too narrow in such halides, and leave out excitons, which lower a real edge and so take back part of that error. In our tests on five, that gap lay from 1.5 eV under the measured edge of absorption to 0.3 above it.", "The remaining notes are on the crystal's structure and ground state.", "Tb is calculated as trivalent, with its 4f electrons held in the core, so their moment and levels are left out. Its PAW file is pslibrary's, regenerated with an added f projector that was set by agreement with VASP.", "The gap in r²SCAN+rVV10 is usually too narrow, but the 4f levels that are left out, above all Pr's and Tb's, can really lie inside a wide gap, and make the real one narrower still.", "r²SCAN+rVV10 can choose the wrong magnetic order, or give one to a crystal that really has none."], "caution": "The crystal's structure or ground state is in some doubt; see the notes after the results.", "structure": {"cell": {"a": 6.936, "b": 11.952, "c": 6.325, "beta": 111.29}, "sites": [["Gd", "2a", 0, 0, 0], ["Tb", "2a", 0, 0.6673, 0], ["Cl", "4c", 0.2194, 0.8324, 0.2553], ["Cl", "4c", 0.2384, 0.6563, 0.754], ["Cl", "4c", 0.2417, 0.0124, 0.7533]], "relaxed_in": "r²SCAN+rVV10", "starting_structure": "a calculated one from the Open Quantum Materials Database"}, "values": {"refractive_index_at_long_wavelengths": 1.7, "electronic_permittivity": 2.9, "refractive_index_at_589_nm": 1.72, "refractive_index_at_589_nm_by_polarisation": {"perpendicular to the ab plane": 1.7, "along a": 1.73, "along b": 1.74}, "birefringence_at_long_wavelengths": 0.031, "birefringence_at_589_nm": 0.034, "abbe_number": 45, "onset_of_direct_absorption_at_1_per_μm_eV": 6.05, "onset_above_band_gap_eV": 0.32, "onset_of_direct_absorption_at_10_per_μm_eV": 7.02, "direct_absorption_at_589_nm_per_μm": 0, "efficiency_of_an_ideal_solar_cell_0.5_μm_thick_by_direct_absorption_percent": 0.0}, "ground_state": {"method": "r²SCAN+rVV10", "program": "our DFT code", "energy_above_hull_meV_per_atom": 58, "magnetic_order_without_the_4f_moments_of_Tb": "ferromagnetic", "kind_of_order_is_decided_in_this_method": false}, "notes_on_the_results": {"notes": ["Every transition is moved up by 1.64 eV, which makes the least direct gap 5.90 eV, as in HSE06. The band gap in HSE06 is 5.73 eV, and without phonons nothing is absorbed between the two.", "The transition across r²SCAN+rVV10's least direct gap, at Γ, is forbidden or nearly so: its Kane energy 2|p|²/m is under 0.01 eV. The first transition at that point whose mean Kane energy is 1 eV or more lies 1.56 eV higher.", "The polarisations' onsets lie close together: their spread, from where one reaches 1 per μm to where all do, is 0.01 eV.", "Up to 13 eV, the mean ε₂, smoothed by 0.1 eV, has peaks of 0.43 at 6.3 eV, 3.7 at 7.9 eV and 4.7 at 10.3 eV.", "In a magnet one shift for all transitions is crude, and those within an ion's own shell, which colour many such crystals, are missing. Local fields would lower the index and the absorption most for light polarised perpendicular to its layers. In our tests on four layered semiconductors, that index less the one within the layers was 0.2 to 0.6 too high, so a large birefringence may be half the real one, and a small one many times too small or of the wrong sign. The 4f electrons of Tb are held in the core, so every transition from or to them is missing, and the real crystal can absorb light below these onsets. r²SCAN+rVV10 misplaces the f levels of Gd, so the transitions from or to them are unreliable.", "The remaining notes are on the crystal's structure and ground state.", "The magnetic order is undecided, since the lowest states are too close to rank with confidence.", "The gap depends on the order: in r²SCAN+rVV10 and on the same k-points, another state, with opposed spins and no net moment, has a gap that is 0.06 eV wider."]}, "run_times": {"this_property": ["Our DFT code, HSE06 single point with band energies (8 atoms, 3×3×3 k-mesh, bands at 8 k-points, spin-polarised): 2.0 min on 16 vCPUs (Intel Xeon).", "Our DFT code, r²SCAN+rVV10 single point with independent-particle optics (8 atoms, 192 k-points, 100 bands, k·p interpolation between the k-points, spin-polarised): 81 s on 16 vCPUs (Intel Xeon).", "Our DFT code, r²SCAN+rVV10 single point with independent-particle optics (8 atoms, 192 k-points, 1 k-point for the optics, 38 empty bands, spin-polarised): 79 s on 16 vCPUs (Intel Xeon).", "Together these used 75 vCPU-minutes."]}}